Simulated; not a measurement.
{"formula": "C26H32F2S2", "space_group": "P-1", "property": "relaxed structure and formation energy", "method": {"name": "r²SCAN+rVV10", "program": "dft", "known_error": "On molecular and organic crystals with hydrogen in our tests, none with a Hubbard U, it put 14 formation energies 0.1 eV per atom below their measured enthalpies, and made volumes 5% too small, on average. Its competing phases and elements may have used any of our builds. Put on one zero, their energies agreed within 0.13 meV per atom in nine of ten, but about one magnetic run in fifty ended in another state."}, "notes": ["A learned potential took the relaxation's first steps, and DFT finished it. No distortion of lower symmetry was looked for, except any that an order of spins or orbitals brings, so the crystal may be unstable against one.", "The hull is built from a list of measured and predicted phases of these elements, in the same method. Most of those were relaxed by a learned potential and then loosely by DFT, which in a few left the potential's cell as it was.", "The formation energy leaves out zero-point energy, which matters with so much hydrogen.", "The cohesive energy is relative to free atoms, and not to free molecules.", "An organic compound can lie far above the hull and still keep, since its bonds change only over high barriers.", "The groups are judged by their atoms' distances, and leave out bonds to metals.", "A label such as C1 counts that element's sites, in the structure's order.", "The formation energy is relative to graphite, H₂ molecules, orthorhombic S₈ and F₂ molecules.", "Our list of phases has no other structure of this formula, so none was compared.", "In a crystal of molecules, the gap in r²SCAN+rVV10 was typically 35 to 45% narrower than by G₀W₀ in our tests."], "values": {"formation_energy_eV_per_atom": -0.15, "energy_above_hull_meV_per_atom": 114, "cohesive_energy_eV_per_atom": 4.72, "band_gap_eV": 2.4, "gap_is_direct": true, "least_direct_gap_eV": 2.4, "density_g_per_cm3": 1.37, "volume_Å3_per_atom": 8.76, "magnetic_order": "none", "covalent_groups_of_non_metals_per_formula_unit": {"C26H32F2S2": 1}, "dimensions_of_bonding": 0, "is_polar": false, "nearest_neighbours_Å": {"C–H": 1.08, "C–F": 1.35, "C–C": 1.37, "C–S": 1.71}, "neighbours": {"C1 and C13": "1 H at 1.08 Å and 2 C at 1.37 to 1.42 Å (C–C–C 114 to 121°)", "C2": "3 H at 1.09 Å and 1 C at 1.52 Å", "C3, C4, C5, C6 and C7": "2 H at 1.09 to 1.10 Å (106° apart) and 2 C at 1.50 to 1.53 Å (C–C–C 112 to 114°)", "C8": "1 F at 1.35 Å and 2 C at 1.37 and 1.40 Å", "C9 and C10": "3 C at 1.37 to 1.50 Å", "C11": "2 C at 1.38 and 1.45 Å (130° apart) and 1 S at 1.73 Å", "C12": "1 H at 1.08 Å, 1 C at 1.37 Å and 1 S at 1.71 Å (C–C–S 112°)", "H1, H2, H3, H4, H5, H6, H7, H8, H9, H10, H11, H12, H13, H14, H15 and H16": "1 C at 1.08 to 1.10 Å", "S": "2 C at 1.71 and 1.73 Å (93° apart)", "F": "1 C at 1.35 Å"}, "lowest_mixture_of_other_formulas": [{"formula": "CH4", "space_group": "I-43m", "share_of_atoms": 0.605, "formation_energy_eV_per_atom": -0.258, "structure_is_from": "the Materials Project"}, {"formula": "C", "share_of_atoms": 0.298}, {"formula": "HF", "space_group": "Cmc2_1", "share_of_atoms": 0.065, "formation_energy_eV_per_atom": -1.678, "structure_is_from": "our own calculations"}, {"formula": "S", "share_of_atoms": 0.032}], "energy_above_that_mixture_meV_per_atom": 114}, "structure": {"cell": {"a": 4.644, "b": 8.149, "c": 15.025, "alpha": 79.32, "beta": 83.35, "gamma": 77.2}, "sites": [["C", "2i", 0.002, 0.3398, 0.4824], ["C", "2i", 0.0196, 0.2963, 0.2089], ["C", "2i", 0.0576, 0.7609, 0.0387], ["C", "2i", 0.0365, 0.1974, 0.7952], ["C", "2i", 0.0834, 0.2532, 0.0453], ["C", "2i", 0.1357, 0.7139, 0.8732], ["C", "2i", 0.1709, 0.2073, 0.8818], ["C", "2i", 0.1875, 0.4385, 0.4325], ["C", "2i", 0.1953, 0.6024, 0.4467], ["C", "2i", 0.2635, 0.1881, 0.7159], ["C", "2i", 0.3855, 0.7083, 0.3925], ["C", "2i", 0.3663, 0.05, 0.6726], ["C", "2i", 0.4053, 0.3252, 0.6782], ["H", "2i", 0.0137, 0.2146, 0.4657], ["H", "2i", 0.072, 0.9117, 0.1942], ["H", "2i", 0.1377, 0.6887, 0.2204], ["H", "2i", 0.1367, 0.4021, 0.1946], ["H", "2i", 0.1345, 0.6855, 0.7314], ["H", "2i", 0.183, 0.8635, 0.0227], ["H", "2i", 0.1842, 0.1795, 0.2275], ["H", "2i", 0.2203, 0.6431, 0.0588], ["H", "2i", 0.21, 0.3553, 0.0283], ["H", "2i", 0.2468, 0.1354, 0.0647], ["H", "2i", 0.2634, 0.8152, 0.8563], ["H", "2i", 0.2977, 0.5952, 0.8915], ["H", "2i", 0.2967, 0.3096, 0.8673], ["H", "2i", 0.297, 0.9293, 0.6854], ["H", "2i", 0.3331, 0.0891, 0.9011], ["H", "2i", 0.3524, 0.4455, 0.7026], ["S", "2i", 0.3662, 0.9133, 0.4126], ["F", "2i", 0.3719, 0.3697, 0.3662]], "relaxed_in": "r²SCAN+rVV10", "before_relaxation": {"source": "a measured one from the Crystallography Open Database", "space_group": "P-1", "cell": {"a": 4.766, "b": 8.318, "c": 15.109, "alpha": 80.49, "beta": 82.94, "gamma": 76.76}, "sites": [["C", "2i", 0.0102, 0.3415, 0.4818], ["C", "2i", 0.0209, 0.2845, 0.2084], ["C", "2i", 0.0408, 0.7591, 0.0418], ["C", "2i", 0.0552, 0.2056, 0.791], ["C", "2i", 0.0929, 0.2484, 0.0435], ["C", "2i", 0.1239, 0.7201, 0.8752], ["C", "2i", 0.1833, 0.2106, 0.8784], ["C", "2i", 0.1886, 0.4385, 0.4334], ["C", "2i", 0.1892, 0.5997, 0.4479], ["C", "2i", 0.2788, 0.1954, 0.7118], ["C", "2i", 0.3773, 0.7038, 0.3947], ["C", "2i", 0.3826, 0.0615, 0.667], ["C", "2i", 0.4183, 0.3297, 0.6754], ["H", "2i", 0.0213, 0.2329, 0.4678], ["H", "2i", 0.0356, 0.8922, 0.2011], ["H", "2i", 0.0979, 0.6929, 0.2214], ["H", "2i", 0.1254, 0.3755, 0.1969], ["H", "2i", 0.1267, 0.6974, 0.741], ["H", "2i", 0.1495, 0.8498, 0.03], ["H", "2i", 0.1571, 0.1782, 0.2231], ["H", "2i", 0.1801, 0.6528, 0.0575], ["H", "2i", 0.2038, 0.338, 0.031], ["H", "2i", 0.2316, 0.1416, 0.0589], ["H", "2i", 0.236, 0.8091, 0.8624], ["H", "2i", 0.2613, 0.6125, 0.8897], ["H", "2i", 0.2945, 0.3001, 0.8677], ["H", "2i", 0.3161, 0.9602, 0.6811], ["H", "2i", 0.3205, 0.1034, 0.894], ["H", "2i", 0.373, 0.4335, 0.6981], ["S", "2i", 0.3544, 0.9044, 0.4176], ["F", "2i", 0.3773, 0.3686, 0.3679]]}}, "measured": ["Measured at 120 K: a = 4.766 Å, b = 8.318 Å, c = 15.109 Å, α = 80.49°, β = 82.94° and γ = 76.76° (Chemistry of Materials, 2005; COD 4000647). The relaxed volume is 5.2% smaller. In the measured cell, the relaxed fractional coordinates put every atom but H within 0.15 Å of its measured place, and every H within 0.29 Å. A measured place of H is often rough, above all where it was found with X-rays, which hardly see H and put it too near the atom that it is bonded to."], "notes_on_the_results": {"notes": ["Its volume ends 5% smaller than in the measured structure from which it began. The calculation leaves out thermal and zero-point expansion.", "The strongest bonds, judged by their lengths, form separate C₂₆H₃₂S₂F₂ groups, and the shortest contact between those is H–H at 2.09 Å. Between atoms other than H it is C–F at 3.24 Å.", "No moments survive from a start with parallel spins.", "The band gap is direct, at the zone-boundary point k = (0.5, 0, 0). The valence bands are as high at the zone-boundary point k = (0.5, 0, 0.5), to within 0.01 eV. Here k is in the reciprocal axes of the conventional cell."]}, "run_times": {"relaxation_and_ground_state": ["The learned potential PET-MAD, first guess at the structure, which DFT may not use (62 atoms): 27 s on 4 vCPUs (Intel Xeon).", "r²SCAN+rVV10 single point (62 atoms, 20 k-points, spin-polarised): 16 s on 16 vCPUs (AMD EPYC).", "r²SCAN+rVV10 relaxation, 3 runs (62 atoms): from 11 s (24 k-points, 2 steps) to 20 s (80 k-points, 2 steps) on 16 vCPUs (AMD EPYC), summing to 51 s.", "r²SCAN+rVV10 single point with band energies, 2 runs (62 atoms, 24 k-points): 15 s (bands at 45 k-points) and 18 s (bands at 76 k-points) on 16 vCPUs (AMD EPYC).", "Together these used 28 vCPU-minutes."]}}